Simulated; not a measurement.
{"formula": "BaCuSeF", "space_group": "P4/nmm", "property": "surface energy and band edges", "of": {"face": "(1 0 2)", "termination": "CuF, with Ba at 0.49 Å beneath it as cut"}, "method": {"name": "r²SCAN on a slab, with HSE06 for the band edges that are marked so", "program": "dft", "known_error": "In our tests on ten faces, ionisation energies were on average 0.4 eV off in HSE06 and 0.8 in r²SCAN, and up to 1.1 and 1.7 too low (MgO), and seven faces' affinities 0.3 and 0.4 eV off on average, and up to 0.9 and 1.2; the surface energy is untested."}, "notes": ["The band edges are the crystal's own, and leave out the face's states in the gap.", "The cut breaks 7.6 Ba–Se (3.40 Å), 3.8 Ba–F (2.63 Å), 3.8 Cu–Cu (2.99 Å) and 3.8 Cu–Se (2.53 Å) bonds per nm², for the two new faces together.", "The Cu–Cu pairs were taken for bonds by their distances alone. Here those atoms are at most weakly bonded to each other, so those pairs are better read as contacts.", "The slab is bare and stoichiometric. A learned potential (PET-OMat) chose its cut and starting positions, from which r²SCAN relaxed it, with its middle held. A reconstruction may have been missed.", "The remaining notes are on the crystal's structure and ground state.", "r²SCAN puts Cu's and Ag's filled d levels too high, so such a compound's gap is typically 0.6 to 1.1 eV too narrow, and can close."], "values": {"surface_energy_J_per_m2": 0.44, "ionisation_energy_eV": 3.39, "electron_affinity_eV": 1.66, "ionisation_energy_hse06_eV": 3.96, "electron_affinity_hse06_eV": 1.42, "gap_at_face_eV": 1.5, "filled_surface_states_above_valence_top_eV": 0.22, "tensile_surface_stress_averaged_over_directions_N_per_m": 0.8, "outer_atoms_move_out_from_slab_middle_A": {"Cu": -0.59, "F": 0.03}}, "measured": ["Measured on BaCuSeF (P4/nmm): ionisation energy 5.17 eV (film, XPS/UPS)."], "structure": {"origin_choice": 2, "cell": {"a": 4.221, "c": 9.17}, "sites": [["Ba", "2c", 0.25, 0.25, 0.3288], ["Cu", "2a", 0.75, 0.25, 0], ["Se", "2c", 0.25, 0.25, 0.8483], ["F", "2b", 0.75, 0.25, 0.5]], "relaxed_in": "r²SCAN", "starting_structure": "a calculated one from the Materials Project", "slab": {"atoms": 48, "thickness_A": 18.6, "surface_cell": {"a": 4.22, "b": 12.46, "gamma": 90.0}}}, "ground_state": {"method": "r²SCAN", "program": "dft", "energy_above_hull_meV_per_atom": 0, "magnetic_order": "none"}, "run_times": {"this_property": ["The learned potential PET-OMat, first guess at the structure, which DFT may not use (8 atoms): 11 s on 4 vCPUs (AMD EPYC).", "The learned potential PET-OMat, screening and relaxations of candidate slabs, 3 runs (at most 128 atoms): from 46 s (1 face) to 4.6 min (12 faces) on 16 vCPUs, summing to 6.4 min.", "r²SCAN relaxation in a fixed cell, 8 runs (8 k-points, cell with vacuum): from 19 s (24 atoms, 5 steps) to 49 s (48 atoms, 5 steps) on 16 vCPUs (AMD EPYC), summing to 4.2 min.", "r²SCAN single point, 11 runs: from 7 s (8 atoms, 80 k-points) to 51 s (32 atoms, 10 k-points, cell with vacuum) on 4 vCPUs, summing to 5.2 min.", "r²SCAN single point, 4 runs (cell with vacuum): from 18 s (40 atoms, 15 k-points) to 24 s (48 atoms, 10 k-points) on 16 vCPUs (AMD EPYC), summing to 85 s.", "r²SCAN single point with band energies, 4 runs (bands at 21 k-points, cell with vacuum): from 44 s (40 atoms, 15 k-points) to 57 s (48 atoms, 10 k-points) on 16 vCPUs (AMD EPYC), summing to 3.3 min.", "r²SCAN single point with band energies, 2 runs (8 atoms, bands at 1 k-point): 9 s (75 k-points) and 10 s (64 k-points) on 4 vCPUs (AMD EPYC).", "HSE06 single point (8 atoms, 64 k-points): 10 s on 16 vCPUs (AMD EPYC).", "HSE06 single point, 4 runs (cell with vacuum): from 3.5 min to 6.3 min (both of those: 24 atoms, 6 k-points) on 16 vCPUs (AMD EPYC), summing to 21 min.", "Together these used 10 vCPU-hours.", "These runs were for 4 cuts of its faces together."]}}